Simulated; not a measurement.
{"formula": "K2SrNpO4", "space_group": "P2/m", "property": "Mössbauer parameters", "of": {"nucleus": "237Np"}, "method": {"name": "r²SCAN", "program": "dft", "known_error": "In our tests its isomer shifts missed 6 measured ones by 6 mm/s on average, of a range of 92."}, "notes": ["The parameters are for atoms at rest. They are calculated with harder PAW data than usual. Velocities are for the γ ray of 59.54 keV. They are calculated without the U, on the structure and in the magnetic order that r²SCAN+U gave. The coupling is eQVzz, for the ground level's tabulated quadrupole moment Q of +3886 mb (Stone, IAEA, INDC(NDS)-0833, 2021).", "The isomer shift is against NpAl₂, from the density at the nucleus by a straight line that is fitted to the measured shifts of 6 sites. So few sites, of which only one is in a metal, make the known error itself unsure. The one of Np(VI) was missed by 16 mm/s when it was left out of the fit. We haven't compared this nucleus's calculated couplings with measured ones.", "Spin–orbit coupling is left out, which can move the gradients at and beside Np. In our tests it moved some heavy elements' by next to nothing, and Bi's in Bi₂Se₃ by over half.", "The gradients are those of the magnetic state, whose order, uneven filling of the orbitals or slight distortion can give a site a gradient or an asymmetry that the structure's symmetry forbids.", "The remaining notes are on the crystal's structure and ground state.", "The ground state's moments on neptunium are the spins alone, without the orbital moments that spin–orbit coupling brings. The real moments on neptunium, and their order, may be quite different, or they may vanish.", "With spin–orbit coupling a gap in r²SCAN+U is usually too narrow, so it needn't be nearer the real one than the gap without.", "r²SCAN+U can choose the wrong magnetic order, or give one to a crystal that really has none."], "caution": "The crystal's structure or ground state is in some doubt; see the notes after the results.", "values": {"sites": {"Np": {"isomer_shift_mm_per_s": -6, "quadrupole_coupling_mm_per_s": null}}}, "structure": {"cell": {"a": 6.287, "b": 3.613, "c": 6.544, "beta": 108.81}, "sites": [["K", "1a", 0, 0, 0], ["K", "1e", 0.5, 0.5, 0], ["Sr", "1f", 0, 0.5, 0.5], ["Np", "1g", 0.5, 0, 0.5], ["O", "2m", 0.2683, 0, 0.689], ["O", "2n", 0.2895, 0.5, 0.3063]], "relaxed_in": "r²SCAN+U (U = 1 eV on Np)", "starting_structure": "a calculated one from the Alexandria database"}, "ground_state": {"method": "r²SCAN+U", "program": "dft", "energy_above_hull_meV_per_atom": 2, "magnetic_order": "ferromagnetic", "kind_of_order_is_decided_in_this_method": false}, "notes_on_the_results": {"notes": ["At Np the calculation gives a quadrupole coupling eQVzz of +77.05 mm/s, from Vzz = +39.4 at 77° to its shortest bond (to O) and η = 0.07, with Vzz in 10²¹ V/m².", "No quadrupole coupling is given as a value, since the f shell may be partly filled, and this calculation can't be relied on for which of its orbitals are filled.", "No hyperfine field is given, since at Np it usually comes mostly from the 5f electrons' orbital moment, which needs spin–orbit coupling.", "The remaining notes are on the crystal's structure and ground state.", "The magnetic order is undecided, since the lowest states are too close to rank with confidence.", "The gap depends on the order: in r²SCAN+U and on the same k-points, another state, with opposed spins and no net moment, has a gap that is 0.16 eV wider.", "The electrons with a U may settle in several states, and this is the lowest that a search found in this cell."]}, "run_times": {"this_property": ["r²SCAN single point, 2 runs (8 atoms, spin-polarised): 14 s (60 k-points) and 54 s (250 k-points) on 4 vCPUs (Intel Xeon).", "r²SCAN single point with electric field gradients (8 atoms, 250 k-points, spin-polarised, 800 eV cutoff): 94 s on 4 vCPUs (Intel Xeon).", "Together these used 11 vCPU-minutes."]}}